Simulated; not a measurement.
{"formula": "Ti2Co2Sn", "space_group": "R-3m", "property": "orbital make-up of the electronic states", "method": {"name": "r²SCAN, with Löwdin's projections of the states", "program": "our DFT code", "known_error": "In our tests on 61 crystals, our DFT code and VASP agreed within 0.05 eV on a centre and 1 point on a share nine times in ten, but another choice of orbitals often changes a share by 10 to 60% of itself, and typically moves a centre by 0.1 eV, or by 0.3 for an early metal's d and 0.7 for a metal's p."}, "notes": ["Our DFT code projects the states on free atoms' orbitals, made orthogonal by Löwdin's method, and our own script averages over energy, so counts and shares are approximate.", "A shell's centre is the mean energy of the middle 80% of its filled states, over all its element's atoms, and its marks are the means around their 10% and 90% points. Its count includes its share of the bonds, so a formally empty shell has one too.", "Energies are from the Fermi level, and states are counted down to −12 eV, or −17 for Ti 3d, Sn 5s and Sn 5p. A shell may have gaps between its marks, so its centre is a mean and needn't be a level. Weight in a distant band can pull a mark far out, and the centre too.", "Densities of states are of both spins, and are converged to about 5%, except beside narrow peaks and in dips. Those at the Fermi level are averaged over about 0.1 eV, so beside a steep edge they take in its tail.", "The rest of the states lies in shells that aren't named, such as most elements' outer s, or in no orbital, as between the atoms. Most metals' empty p shells aren't projected on, so their neighbours' counts and shares take in part of that weight.", "These states are calculated without spin–orbit coupling, which would split Sn 5p.", "The remaining notes are on the crystal's structure and ground state.", "r²SCAN puts the magnetic metals Cr, Fe and Co too low in energy beside many of their compounds, so one that has been made can seem unstable, most of all where that element is among its competing phases.", "r²SCAN can give a metal moments that are too large, or that the real one lacks, and can choose the wrong order."], "values": {"filled_shells": {"Ti 3d": {"electrons_per_atom": 3.0, "centre_eV": -2.21, "lower_mark_eV": -4.7, "upper_mark_eV": -0.5}, "Co 3d": {"electrons_per_atom": 7.9, "centre_eV": -2.65, "lower_mark_eV": -4.1, "upper_mark_eV": -1.3}, "Sn 5s": {"electrons_per_atom": 1.3, "centre_eV": -9.1, "lower_mark_eV": -10.2, "upper_mark_eV": -5.0}, "Sn 5p": {"electrons_per_atom": 3.3, "centre_eV": -4.15, "lower_mark_eV": -6.2, "upper_mark_eV": -1.6}}, "states_at_the_fermi_level_per_eV_per_atom": 0.61, "mean_states_per_eV_per_atom_in_ranges_from_the_fermi_level": {"−1.5 to 0 eV": 0.6, "−0.3 to 0 eV": 0.55, "0 to 0.3 eV": 0.7, "0 to 1.5 eV": 1.11}, "shares_at_the_fermi_level_percent": {"Ti 3d": 54, "Co 3d": 35, "Sn 5p": 2, "the rest": 9}, "states_at_the_fermi_level_per_eV_per_atom_of_its_element": {"Ti 3d": 0.83, "Co 3d": 0.53, "Sn 5s": 0.012, "Sn 5p": 0.065}}, "structure": {"cell": {"a": 4.293, "c": 13.65}, "sites": [["Ti", "6c", 0, 0, 0.2127], ["Co", "6c", 0, 0, 0.4072], ["Sn", "3a", 0, 0, 0]], "relaxed_in": "r²SCAN", "starting_structure": "a calculated one from the Alexandria database"}, "ground_state": {"method": "r²SCAN", "program": "our DFT code", "energy_above_hull_meV_per_atom": 91, "magnetic_order": "ferrimagnetic"}, "notes_on_the_results": {"notes": ["Within 1.5 eV of the Fermi level the density of states, per eV and atom and averaged over about 0.1 eV, is highest (1.37) at +0.60 eV. Within 1.5 eV of the Fermi level it is lowest (0.31) at −0.90 eV."]}, "run_times": {"this_property": ["Our DFT code, r²SCAN single point with density of states (5 atoms, 10×10×10 k-mesh, 18×18×18 k-mesh for the density of states, spin-polarised): 31 s on 16 vCPUs (AMD EPYC)."]}}